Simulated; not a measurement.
{"formula": "C4H7O3N", "space_group": "Pc", "property": "electric field gradients and quadrupole couplings", "method": {"name": "r²SCAN+rVV10", "program": "dft", "known_error": "In our tests on 74 crystals, 83 quadrupole couplings of various elements lay typically 10% from the measured ones, and within 25% four times in five, though small ones can be far off."}, "notes": ["The gradients are for atoms at rest. Vzz is the tensor's principal value of largest size. A coupling is the size of eQVzz/h, for the isotope's tabulated quadrupole moment Q (Stone, IAEA, INDC(NDS)-0833, 2021). A site's number counts its element's sites in the structure's order.", "Our tests had no ²H, and no ¹⁴N in a molecule. Where water or a CH₃, NH₃ or NH₄ group turns, a measured coupling is an average, and can be far smaller.", "The remaining notes are on the crystal's structure and ground state.", "In a crystal of molecules, the gap in r²SCAN+rVV10 was typically 35 to 45% narrower than by G₀W₀ in our tests."], "caution": "Some of these results are doubtful; see the notes after them.", "structure": {"cell": {"a": 5.614, "b": 5.093, "c": 9.386, "beta": 91.35}, "sites": [["C", "2a", 0, 0.0358, 0], ["C", "2a", 0.1787, 0.1785, 0.4769], ["C", "2a", 0.3482, 0.2265, 0.6021], ["C", "2a", 0.5084, 0.4552, 0.5728], ["H", "2a", 0.0796, 0.3585, 0.4518], ["H", "2a", 0.2524, 0.2734, 0.6993], ["H", "2a", 0.2772, 0.1329, 0.3809], ["H", "2a", 0.457, 0.0536, 0.6264], ["H", "2a", 0.7349, 0.236, 0.8978], ["H", "2a", 0.7976, 0.3715, 0.1373], ["H", "2a", 0.9115, 0.0387, 0.7881], ["O", "2a", 0.4654, 0.3831, 0.9793], ["O", "2a", 0.6987, 0.4653, 0.6581], ["O", "2a", 0.9674, 0.132, 0.1212], ["N", "2a", 0.876, 0.1131, 0.886]], "relaxed_in": "r²SCAN+rVV10", "starting_structure": "a measured one from the Crystallography Open Database"}, "values": {"sites": {"C1": {"Vzz_1e21_V_per_m2": 4.19, "asymmetry": 0.44}, "C2": {"Vzz_1e21_V_per_m2": 0.76, "asymmetry": 0.7}, "C3": {"Vzz_1e21_V_per_m2": 0.76, "asymmetry": 0.77}, "C4": {"Vzz_1e21_V_per_m2": 4.04, "asymmetry": 0.81}, "H1": {"Vzz_1e21_V_per_m2": 2.71, "asymmetry": 0.04, "isotope": "2H", "quadrupole_coupling_size_MHz": 0.187, "highest_NQR_line_MHz": 0.142}, "H2": {"Vzz_1e21_V_per_m2": 2.69, "asymmetry": 0.02, "isotope": "2H", "quadrupole_coupling_size_MHz": 0.186, "highest_NQR_line_MHz": 0.14}, "H3": {"Vzz_1e21_V_per_m2": 2.73, "asymmetry": 0.06, "isotope": "2H", "quadrupole_coupling_size_MHz": 0.189, "highest_NQR_line_MHz": 0.145}, "H4": {"Vzz_1e21_V_per_m2": 2.74, "asymmetry": 0.03, "isotope": "2H", "quadrupole_coupling_size_MHz": 0.189, "highest_NQR_line_MHz": 0.144}, "H5": {"Vzz_1e21_V_per_m2": 3.17, "asymmetry": 0.16, "isotope": "2H", "quadrupole_coupling_size_MHz": 0.219, "highest_NQR_line_MHz": 0.173}, "H6": {"Vzz_1e21_V_per_m2": 2.06, "asymmetry": 0.15, "isotope": "2H", "quadrupole_coupling_size_MHz": 0.142, "highest_NQR_line_MHz": 0.112}, "H7": {"Vzz_1e21_V_per_m2": 3.11, "asymmetry": 0.16, "isotope": "2H", "quadrupole_coupling_size_MHz": 0.215, "highest_NQR_line_MHz": 0.17}, "O1": {"Vzz_1e21_V_per_m2": -14.6, "asymmetry": 0.11, "isotope": "17O", "quadrupole_coupling_size_MHz": 9.01, "highest_NQR_line_MHz": 2.7}, "O2": {"Vzz_1e21_V_per_m2": 12.2, "asymmetry": 0.13, "isotope": "17O", "quadrupole_coupling_size_MHz": 7.58, "highest_NQR_line_MHz": 2.26}, "O3": {"Vzz_1e21_V_per_m2": -12.2, "asymmetry": 0.75, "isotope": "17O", "quadrupole_coupling_size_MHz": 7.55, "highest_NQR_line_MHz": 2.08}, "N": {"Vzz_1e21_V_per_m2": -5.42, "asymmetry": 0.38, "Vzz_axis": "at 88° to the line to its nearest atom, an H", "isotope": "14N", "quadrupole_coupling_size_MHz": 2.68, "highest_NQR_line_MHz": 2.26}}}, "ground_state": {"method": "r²SCAN+rVV10", "program": "dft", "energy_above_hull_meV_per_atom": 105, "magnetic_order": "none"}, "notes_on_the_results": {"notes": ["By Löwdin's projections, N's p orbital along the axis of Vzz holds 1.61 electrons, and the two across it 1.31 each on average. These counts move charge from anions to cations, so they compare only between sites with like neighbours, and to about 0.03 electron. In our tests such counts followed large changes of a gradient, but not always those of about 10%.", "Where the asymmetry is near 1, Vzz's sign and axis say little."]}, "run_times": {"this_property": ["r²SCAN+rVV10 single point with electric field gradients (30 atoms, 150 k-points): 13 s on 16 vCPUs (AMD EPYC).", "r²SCAN+rVV10 single point (30 atoms, 150 k-points): 21 s on 16 vCPUs (AMD EPYC).", "Together these used 9.1 vCPU-minutes."]}}